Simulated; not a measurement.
{"formula": "La2AuGa2", "space_group": "C2/m", "property": "orbital make-up of the electronic states", "method": {"name": "r²SCAN, with Löwdin's projections of the states", "program": "our DFT code", "known_error": "In our tests on 61 crystals, our DFT code and VASP agreed within 0.05 eV on a centre and 1 point on a share nine times in ten, but another choice of orbitals often changes a share by 10 to 60% of itself, and typically moves a centre by 0.1 eV, or by 0.3 for an early metal's d and 0.7 for a metal's p."}, "notes": ["Our DFT code projects the states on free atoms' orbitals, made orthogonal by Löwdin's method, and our own script averages over energy, so counts and shares are approximate.", "A shell's centre is the mean energy of the middle 80% of its filled states, over all its element's atoms, and its marks are the means around their 10% and 90% points. Its count includes its share of the bonds, so a formally empty shell has one too.", "Energies are from the Fermi level, and states are counted down to −12 eV, or −17 for La 5d, Ga 4s and Ga 4p. A shell may have gaps between its marks, so its centre is a mean and needn't be a level. Weight in a distant band can pull a mark far out, and the centre too.", "Densities of states are of both spins, and are converged to about 5%, except beside narrow peaks and in dips. Those at the Fermi level are averaged over about 0.1 eV, so beside a steep edge they take in its tail.", "The rest of the states lies in shells that aren't named, such as most elements' outer s, or in no orbital, as between the atoms. Most metals' empty p shells aren't projected on, so their neighbours' counts and shares take in part of that weight.", "The d shell of La is wide enough to take in part of the neighbours' states, so its weight in the filled states and at the Fermi level can be too high.", "The f shell of La is empty in the free atom, so its count is mixed in from other states, and its weight in the filled states and at the Fermi level depends much on the projection.", "These states are calculated without spin–orbit coupling, which would split Au 5d."], "values": {"filled_shells": {"La 5d": {"electrons_per_atom": 2.0, "centre_eV": -1.99, "lower_mark_eV": -6.0, "upper_mark_eV": -0.2}, "La 4f": {"electrons_per_atom": 0.2, "centre_eV": -1.39, "lower_mark_eV": -5.0, "upper_mark_eV": -0.2}, "Au 5d": {"electrons_per_atom": 9.5, "centre_eV": -4.88, "lower_mark_eV": -5.6, "upper_mark_eV": -4.1}, "Ga 4s": {"electrons_per_atom": 1.2, "centre_eV": -6.07, "lower_mark_eV": -7.9, "upper_mark_eV": -2.6}, "Ga 4p": {"electrons_per_atom": 2.3, "centre_eV": -1.78, "lower_mark_eV": -5.4, "upper_mark_eV": -0.3}}, "states_at_the_fermi_level_per_eV_per_atom": 0.69, "mean_states_per_eV_per_atom_in_ranges_from_the_fermi_level": {"−1.5 to 0 eV": 0.78, "−0.3 to 0 eV": 0.75, "0 to 0.3 eV": 0.54, "0 to 1.5 eV": 0.66}, "shares_at_the_fermi_level_percent": {"La 5d": 47, "Ga 4p": 36, "La 4f": 6, "Au 5d": 3, "Ga 4s": 1, "the rest": 8}, "states_at_the_fermi_level_per_eV_per_atom_of_its_element": {"La 5d": 0.81, "La 4f": 0.098, "Au 5d": 0.087, "Ga 4s": 0.017, "Ga 4p": 0.61}}, "structure": {"cell": {"a": 11.091, "b": 4.604, "c": 11.45, "beta": 119.46}, "sites": [["La", "4i", 0.0379, 0, 0.3384], ["La", "4i", 0.195, 0, 0.1128], ["Au", "4i", 0.2601, 0, 0.6658], ["Ga", "4i", 0.3693, 0, 0.4382], ["Ga", "4i", 0.4825, 0, 0.1055]], "relaxed_in": "r²SCAN", "starting_structure": "a calculated one from the Alexandria database"}, "ground_state": {"method": "r²SCAN", "program": "our DFT code", "energy_above_hull_meV_per_atom": 64, "magnetic_order": "none"}, "notes_on_the_results": {"notes": ["Within 1.5 eV of the Fermi level the density of states, per eV and atom and averaged over about 0.1 eV, is highest (1.11) at +0.55 eV. It stays above half of that from +0.38 to +0.72 eV. Within 1.5 eV of the Fermi level it is lowest (0.46) at +0.80 eV."]}, "run_times": {"this_property": ["Our DFT code, r²SCAN single point with density of states (10 atoms, 9×9×9 k-mesh, 16×16×16 k-mesh for the density of states): 2.7 min on 16 vCPUs (AMD EPYC)."]}}